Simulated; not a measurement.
{"formula": "Na2AgAsO4", "space_group": "Pmn2_1", "property": "refractive index and optical absorption", "method": {"name": "r²SCAN by independent particles, moved to HSE06's gap, without excitons, local fields, phonons or spin–orbit coupling", "program": "dft", "known_error": "In our tests on 54 crystals with direct gaps over 1.2 eV, it missed the refractive index measured below the gap by 3% on average, while Abbe numbers were about a quarter too high, and absorption near the edge was often only half the measured."}, "notes": ["The onsets share the error of HSE06's gap. In our tests on 80 compounds of Cu or Ag, HSE06 missed the measured gap by 0.35 eV on average, and was usually too narrow.", "The remaining notes are on the crystal's structure and ground state.", "r²SCAN puts Cu's and Ag's filled d levels too high, so such a compound's gap is typically 0.8 to 1.5 eV too narrow, and can close."], "values": {"refractive_index_at_long_wavelengths": 1.69, "electronic_permittivity": 2.85, "refractive_index_at_589_nm": 1.72, "refractive_index_at_589_nm_by_polarisation": {"along a": 1.74, "along b": 1.7, "along c": 1.71}, "birefringence_at_long_wavelengths": 0.027, "birefringence_at_589_nm": 0.034, "abbe_number": 31, "onset_of_direct_absorption_at_1_per_μm_eV": 3.85, "onset_above_band_gap_eV": 0.56, "onset_of_direct_absorption_at_10_per_μm_eV": 5.64, "direct_absorption_at_589_nm_per_μm": 0, "efficiency_of_an_ideal_solar_cell_0.5_μm_thick_by_direct_absorption_percent": 0.3}, "structure": {"cell": {"a": 6.972, "b": 6.019, "c": 5.632}, "sites": [["Na", "4b", 0.2459, 0.1761, 0], ["Ag", "2a", 0, 0.3355, 0.4967], ["As", "2a", 0, 0.6772, 0.0046], ["O", "2a", 0, 0.4088, 0.9147], ["O", "2a", 0, 0.69, 0.3043], ["O", "4b", 0.1972, 0.8121, 0.9]], "relaxed_in": "r²SCAN", "starting_structure": "a calculated one from the Alexandria database"}, "ground_state": {"method": "r²SCAN", "program": "dft", "energy_above_hull_meV_per_atom": 5, "magnetic_order": "none"}, "notes_on_the_results": {"notes": ["Every transition is moved up by 1.29 eV, which makes the least direct gap 3.60 eV, as in HSE06. The band gap in HSE06 is 3.29 eV, and without phonons nothing is absorbed between the two.", "The transition across r²SCAN's least direct gap, at Γ, is forbidden or nearly so: its Kane energy 2|p|²/m is under 0.01 eV. The first transition at that point whose mean Kane energy is 1 eV or more lies 2.12 eV higher.", "Some polarisation reaches 1 per μm at 3.74 eV, and at 3.98 eV all of them do, a spread of 0.24 eV. By axis, it is first reached at 3.88 eV along a, 3.74 eV along b and 3.98 eV along c.", "Up to 11 eV, the mean ε₂, smoothed by 0.1 eV, has peaks of 2.4 at 9.6 eV and 2.3 at 10.5 eV."]}, "run_times": {"this_property": ["HSE06 single point with band energies (16 atoms, 54 k-points, bands at 7 k-points): 43 s on 16 vCPUs (AMD EPYC).", "r²SCAN single point with independent-particle optics (16 atoms, 72 k-points, 36-point k-mesh for the optics, 127 bands, k·p interpolation between the k-points): 87 s on 4 vCPUs (Intel Xeon).", "r²SCAN single point with independent-particle optics (16 atoms, 72 k-points, 1 k-point for the optics, 24 empty bands): 46 s on 4 vCPUs (Intel Xeon).", "Together these used 20 vCPU-minutes."]}}